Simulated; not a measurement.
{"material": "amorphous Si₃N₄ on monolayer MoS₂", "family": "amorphous insulators on monolayer channels", "design": {"channel": "MoS2", "host": "Si", "guest": null, "share": 0.3, "nitrogen": 1}, "what": "one periodic stack of amorphous Si₃N₄ and monolayer MoS₂, with two interfaces", "formula": "Mo12H8N88S24Si64", "method": "A stack is periodic, with one perfect trigonal prismatic sheet of 12 formula units between the two faces of a film of the insulator. The film was melted and quenched alone by the learned potential PET-MAD, with every mass set to 25 u, and four hydrogens on each face, which extra anions balance (two H₂O in an oxide). Restraints kept it within 21 Å, the anions apart, and each hydrogen on an anion near its face. That potential, with D3's dispersion, laid the sheet on the film and set the stack's height. Then r²SCAN+rVV10 relaxed its atoms for up to about eight steps at Γ, and r²SCAN at one other k-point lined up the sheet and the film's middle by the potentials at their atoms. The insulator's edges are medians over 4 cells of the glass alone, which PET-MAD quenched and r²SCAN relaxed. They are from PBE0 with 1/ε∞ of exact exchange, in one snapshot of PET-MAD's zero-point and 300 K vibrations. The sheet is cut from the 2H crystal, as r²SCAN+rVV10 relaxes that. Its edges are the free sheet's in HSE06, each moved as spin–orbit coupling moves r²SCAN's. The code is our DFT code, but for the crystal, the spin–orbit shifts and the glass's ε∞, which are VASP's.", "check_against_measurements": {"summary": "This method failed its check, against 20 barriers for holes by photoemission on MoS₂ and WS₂ of one or more layers. A change of insulator was 1.31 eV off (root mean square), where 0.5 was allowed and predicting no change gives 1.28. The values were 1.0 eV off, and the worst, one each of TiO₂ and ZnO, 2.5 eV. Three changes of channel on silica were 0.95 eV off, against 0.57. Six conduction edges by internal photoemission were from 0.4 eV too low to 1.4 eV too high. These figures are from before hydrogen was tethered to the anions in the melt. The channel's gap, which the barrier for electrons subtracts, is unchecked, as are the density, the permittivity and the bonds.", "properties": {}}, "caveats": ["The barriers rest on the dipoles of the film's faces, which the potential and the assumed amount of hydrogen set, and the standard errors leave that out. The potential feels no long-range field, and nothing keeps a film unpolarised. So a stack's barriers are for the film's middle, between faces whose own can differ by 2 eV. An insulator that is grown on a sheet may meet it quite differently, and its screening of the sheet's gap isn't included.", "A stack has a gap if r²SCAN gives it over 0.3 eV at its one k-point. The others are averaged in, and the mean is unsound if they are the majority.", "By our own rule, a cell is partly crystallised if its cations' strongest Bragg peak is over half a perfect crystal's. Glassy ones have 0.15 to 0.4 of it, and some lie between.", "The hybrid's gaps of these glasses can miss those of real films by about 2 eV either way. Silica's is 9.9 eV against a measured 8.9 (Afanas'ev and Stesmans, 2000).", "The quick quench leaves defects in some films, such as molecules of water, or silicon with under four anions."], "this_stack": {"electron_barrier_ev": 2.088, "hole_barrier_ev": 0.479, "r2scan_gap_at_one_k_point_ev": 0.02}, "mean_of_all_stacks": {"electron_barrier_ev": 1.684, "hole_barrier_ev": 0.883, "percent_with_a_gap": 62.5}, "partly_crystallised": false, "strongest_bragg_peak_of_the_cations": 0.195, "closest_pair_across_without_hydrogen": {"atoms": "S–Si", "angstrom": 2.57}, "hydrogens_on_no_anion": 0, "oxygens_with_two_or_more_hydrogens": 0, "silicons_with_under_four_anions": 9, "quench_ps": 13.8, "structure_from_learned_potential": {"lattice_angstrom": [[11.0, 0.0, 0.0], [-5.5, 9.526, 0.0], [0.0, 0.0, 26.294]], "sites_fractional": [["Mo", 0.1649, 0.6637, 0.0591], ["S", 0.832, 0.3301, 0.0004], ["S", 0.8323, 0.3291, 0.1191], ["Mo", 0.332, 0.9974, 0.0589], ["S", 0.9979, 0.663, 0.0002], ["S", 0.9997, 0.665, 0.1189], ["Mo", 0.1657, 0.1634, 0.059], ["S", 0.8316, 0.8289, 0.9999], ["S", 0.8327, 0.8309, 0.1185], ["Mo", 0.3318, 0.4966, 0.0589], ["S", 0.9997, 0.1639, 0.0002], ["S", 0.9968, 0.1635, 0.1171], ["Mo", 0.4979, 0.8296, 0.0593], ["S", 0.1652, 0.4974, 0.9997], ["S", 0.1654, 0.4974, 0.118], ["Mo", 0.4998, 0.3301, 0.0599], ["S", 0.1653, 0.9966, 0.9996], ["S", 0.1656, 0.9972, 0.1179], ["Mo", 0.6661, 0.6625, 0.0596], ["S", 0.3339, 0.3308, 0.0002], ["S", 0.3322, 0.3308, 0.1184], ["Mo", 0.8313, 0.9957, 0.0588], ["S", 0.4991, 0.6637, 0.0002], ["S", 0.4978, 0.6618, 0.1177], ["Mo", 0.6656, 0.163, 0.0595], ["S", 0.3317, 0.8302, 0.9998], ["S", 0.3311, 0.8314, 0.1178], ["Mo", 0.8331, 0.4962, 0.0602], ["S", 0.4998, 0.1645, 0.0002], ["S", 0.4985, 0.1626, 0.1187], ["Mo", 0.9986, 0.8302, 0.0591], ["S", 0.668, 0.4952, 0.0019], ["S", 0.6663, 0.4966, 0.1195], ["Mo", 0.9984, 0.3304, 0.0589], ["S", 0.6645, 0.9962, 0.0003], ["S", 0.665, 0.9963, 0.1185], ["N", 0.325, 0.7383, 0.6707], ["Si", 0.4022, 0.254, 0.6318], ["Si", 0.7995, 0.8251, 0.6671], ["N", 0.7869, 0.4801, 0.2663], ["Si", 0.2552, 0.91, 0.2938], ["Si", 0.5054, 0.345, 0.3489], ["N", 0.4686, 0.3126, 0.4151], ["N", 0.4646, 0.0746, 0.4862], ["N", 0.3936, 0.7359, 0.4376], ["N", 0.5645, 0.3255, 0.8471], ["N", 0.5993, 0.5142, 0.3237], ["N", 0.4156, 0.5874, 0.7235], ["Si", 0.9155, 0.9803, 0.7382], ["Si", 0.7566, 0.3541, 0.3059], ["Si", 0.6003, 0.2084, 0.8165], ["Si", 0.6748, 0.3356, 0.5695], ["N", 0.7598, 0.2682, 0.4618], ["N", 0.8688, 0.1055, 0.8867], ["Si", 0.4805, 0.2765, 0.7213], ["Si", 0.209, 0.9992, 0.7014], ["N", 0.4981, 0.8855, 0.7518], ["N", 0.864, 0.1127, 0.3981], ["Si", 0.5505, 0.6281, 0.3462], ["N", 0.301, 0.959, 0.7456], ["N", 0.3818, 0.9432, 0.5823], ["Si", 0.4613, 0.6064, 0.2363], ["N", 0.1022, 0.5271, 0.294], ["Si", 0.2855, 0.9795, 0.8121], ["Si", 0.2211, 0.6943, 0.4492], ["N", 0.2557, 0.1423, 0.8218], ["Si", 0.2222, 0.3726, 0.598], ["N", 0.6511, 0.6668, 0.6576], ["N", 0.7622, 0.5247, 0.7155], ["Si", 0.2711, 0.8218, 0.6273], ["N", 0.4589, 0.7592, 0.2242], ["N", 0.8938, 0.7115, 0.3745], ["N", 0.6223, 0.5769, 0.9018], ["Si", 0.3095, 0.9674, 0.5256], ["N", 0.3768, 0.5388, 0.6131], ["N", 0.0417, 0.3245, 0.4372], ["Si", 0.7168, 0.5812, 0.2719], ["Si", 0.9394, 0.5899, 0.3962], ["N", 0.262, 0.244, 0.6045], ["N", 0.5645, 0.1951, 0.7506], ["N", 0.4265, 0.3503, 0.7617], ["Si", 0.9765, 0.379, 0.6642], ["Si", 0.3611, 0.4595, 0.7701], ["Si", 0.5325, 0.0825, 0.6036], ["N", 0.5852, 0.7676, 0.3071], ["Si", 0.486, 0.2449, 0.475], ["N", 0.2545, 0.9937, 0.2402], ["Si", 0.3679, 0.718, 0.7317], ["N", 0.8455, 0.2289, 0.6473], ["Si", 0.7367, 0.0844, 0.271], ["N", 0.9787, 0.6517, 0.7657], ["Si", 0.2303, 0.1143, 0.3516], ["Si", 0.9259, 0.5345, 0.7154], ["N", 0.8345, 0.5666, 0.4482], ["N", 0.2202, 0.8121, 0.4926], ["N", 0.2114, 0.6751, 0.5884], ["N", 0.8356, 0.2553, 0.2862], ["N", 0.3289, 0.0314, 0.3444], ["N", 0.831, 0.4861, 0.8896], ["N", 0.5514, 0.0108, 0.3864], ["Si", 0.4803, 0.8346, 0.2838], ["N", 0.5011, 0.4054, 0.6688], ["N", 0.1474, 0.3059, 0.5381], ["Si", 0.8853, 0.4061, 0.853], ["N", 0.7894, 0.9845, 0.2455], ["Si", 0.7384, 0.0796, 0.6697], ["Si", 0.4769, 0.5592, 0.6658], ["N", 0.4123, 0.4763, 0.8337], ["N", 0.0959, 0.143, 0.2233], ["Si", 0.6809, 0.5271, 0.661], ["N", 0.0065, 0.7138, 0.5648], ["N", 0.6302, 0.6428, 0.2283], ["N", 0.4657, 0.0418, 0.835], ["N", 0.3254, 0.7994, 0.3084], ["N", 0.6715, 0.1574, 0.5621], ["N", 0.7893, 0.9704, 0.6928], ["N", 0.9428, 0.0886, 0.7902], ["Si", 0.1168, 0.6787, 0.8064], ["N", 0.1737, 0.1669, 0.4066], ["N", 0.3356, 0.2771, 0.3242], ["N", 0.9173, 0.875, 0.6217], ["Si", 0.9026, 0.5557, 0.5945], ["N", 0.5636, 0.0367, 0.6647], ["N", 0.0972, 0.3009, 0.3347], ["N", 0.7176, 0.6125, 0.8159], ["Si", 0.2594, 0.5937, 0.6307], ["N", 0.2269, 0.633, 0.7703], ["N", 0.0749, 0.0054, 0.3176], ["N", 0.9763, 0.4096, 0.7297], ["Si", 0.972, 0.8174, 0.3225], ["Si", 0.8218, 0.659, 0.7633], ["N", 0.3216, 0.4699, 0.2575], ["N", 0.3611, 0.1468, 0.6824], ["Si", 0.5908, 0.9057, 0.8062], ["N", 0.5687, 0.7683, 0.8347], ["Si", 0.7831, 0.7032, 0.4247], ["N", 0.1381, 0.5578, 0.4935], ["Si", 0.993, 0.3679, 0.3174], ["Si", 0.1318, 0.1665, 0.7821], ["N", 0.1732, 0.0028, 0.5498], ["N", 0.1786, 0.8271, 0.8386], ["Si", 0.8731, 0.2759, 0.4178], ["N", 0.6012, 0.6527, 0.4103], ["Si", 0.1533, 0.41, 0.4867], ["Si", 0.5759, 0.6256, 0.8455], ["N", 0.7291, 0.4885, 0.6068], ["N", 0.5942, 0.2589, 0.3324], ["N", 0.5154, 0.2277, 0.5995], ["Si", 0.1461, 0.0476, 0.2557], ["Si", 0.1627, 0.676, 0.3288], ["Si", 0.6482, 0.1211, 0.4999], ["N", 0.7725, 0.241, 0.8284], ["N", 0.1339, 0.4192, 0.6396], ["N", 0.3146, 0.4514, 0.4575], ["N", 0.3313, 0.2286, 0.4959], ["N", 0.8651, 0.4362, 0.5463], ["N", 0.1798, 0.3458, 0.773], ["N", 0.5655, 0.0186, 0.2853], ["N", 0.845, 0.8046, 0.7321], ["N", 0.6208, 0.3656, 0.5103], ["Si", 0.4103, 0.3128, 0.826], ["Si", 0.1039, 0.4523, 0.7747], ["Si", 0.5105, 0.9133, 0.4348], ["Si", 0.7882, 0.4301, 0.4891], ["N", 0.0915, 0.7719, 0.3072], ["N", 0.6551, 0.9758, 0.4751], ["N", 0.0984, 0.0546, 0.7291], ["N", 0.1626, 0.8829, 0.6497], ["N", 0.8363, 0.7633, 0.2816], ["N", 0.3731, 0.54, 0.3597], ["Si", 0.6979, 0.4987, 0.8671], ["N", 0.8438, 0.8655, 0.4475], ["Si", 0.79, 0.976, 0.4406], ["Si", 0.4211, 0.595, 0.4222], ["N", 0.0473, 0.4931, 0.8309], ["Si", 0.2803, 0.4005, 0.3161], ["N", 0.8889, 0.4028, 0.3662], ["Si", 0.2139, 0.1773, 0.5437], ["Si", 0.8151, 0.1027, 0.8259], ["Si", 0.7237, 0.8146, 0.2602], ["Si", 0.0528, 0.8735, 0.5965], ["N", 0.9663, 0.531, 0.6519], ["Si", 0.3161, 0.299, 0.4406], ["Si", 0.0508, 0.2124, 0.3925], ["Si", 0.477, 0.0209, 0.7248], ["Si", 0.5064, 0.0792, 0.34], ["Si", 0.1269, 0.6746, 0.5358], ["N", 0.1212, 0.653, 0.3944], ["H", 0.1501, 0.205, 0.194], ["H", 0.9942, 0.1194, 0.227], ["H", 0.1685, 0.5323, 0.2659], ["H", 0.3914, 0.7634, 0.1991], ["H", 0.9185, 0.0525, 0.896], ["H", 0.544, 0.5224, 0.9268], ["H", 0.4606, 0.0231, 0.8731], ["H", 0.8135, 0.1115, 0.9162]]}, "structure_after_r2scan": {"lattice_angstrom": [[11.0, 0.0, 0.0], [-5.5, 9.526, 0.0], [0.0, 0.0, 26.294]], "sites_fractional": [["Mo", 0.1176, 0.5921, 0.0659], ["S", 0.785, 0.2602, 0.0059], ["S", 0.7847, 0.2584, 0.125], ["Mo", 0.2849, 0.927, 0.0653], ["S", 0.9522, 0.5925, 0.0062], ["S", 0.9518, 0.5932, 0.1255], ["Mo", 0.1183, 0.0921, 0.0651], ["S", 0.7839, 0.7577, 0.0064], ["S", 0.7882, 0.7618, 0.1251], ["Mo", 0.2833, 0.4243, 0.0668], ["S", 0.9514, 0.0916, 0.006], ["S", 0.9503, 0.0914, 0.1238], ["Mo", 0.4512, 0.7603, 0.0668], ["S", 0.1192, 0.4261, 0.0064], ["S", 0.1155, 0.4242, 0.1256], ["Mo", 0.4528, 0.2598, 0.0658], ["S", 0.1183, 0.9258, 0.0055], ["S", 0.1178, 0.9261, 0.1245], ["Mo", 0.6196, 0.5928, 0.0672], ["S", 0.2861, 0.2607, 0.0063], ["S", 0.2851, 0.2568, 0.1248], ["Mo", 0.784, 0.925, 0.0651], ["S", 0.4511, 0.5923, 0.0086], ["S", 0.4497, 0.5908, 0.1271], ["Mo", 0.6182, 0.0926, 0.0651], ["S", 0.2852, 0.7591, 0.0066], ["S", 0.2823, 0.7607, 0.1249], ["Mo", 0.7858, 0.4265, 0.066], ["S", 0.4517, 0.0934, 0.0058], ["S", 0.4523, 0.0927, 0.125], ["Mo", 0.9521, 0.7594, 0.0653], ["S", 0.6195, 0.4271, 0.0071], ["S", 0.6197, 0.4252, 0.1261], ["Mo", 0.9512, 0.259, 0.0652], ["S", 0.6161, 0.9241, 0.006], ["S", 0.6199, 0.9284, 0.1248], ["N", 0.3335, 0.7523, 0.6695], ["Si", 0.4134, 0.2701, 0.6309], ["Si", 0.8087, 0.8402, 0.6661], ["N", 0.7937, 0.4894, 0.2629], ["Si", 0.2663, 0.9252, 0.2911], ["Si", 0.5166, 0.3587, 0.3471], ["N", 0.4786, 0.3252, 0.4131], ["N", 0.4774, 0.093, 0.4855], ["N", 0.4031, 0.7474, 0.4347], ["N", 0.5765, 0.3433, 0.8467], ["N", 0.6106, 0.5274, 0.3217], ["N", 0.426, 0.6041, 0.7228], ["Si", 0.928, 0.0007, 0.7362], ["Si", 0.7671, 0.3669, 0.3041], ["Si", 0.6104, 0.2252, 0.8158], ["Si", 0.6864, 0.3533, 0.5684], ["N", 0.7699, 0.2816, 0.4603], ["N", 0.8892, 0.1332, 0.8852], ["Si", 0.4906, 0.2937, 0.7206], ["Si", 0.2195, 0.0153, 0.7002], ["N", 0.5102, 0.9032, 0.7507], ["N", 0.8746, 0.1254, 0.3954], ["Si", 0.5637, 0.6439, 0.3435], ["N", 0.3103, 0.9752, 0.7454], ["N", 0.3912, 0.96, 0.5806], ["Si", 0.463, 0.6073, 0.2247], ["N", 0.1111, 0.5406, 0.2904], ["Si", 0.2962, 0.0007, 0.8116], ["Si", 0.2317, 0.7089, 0.4465], ["N", 0.2663, 0.1586, 0.8208], ["Si", 0.2323, 0.3873, 0.5964], ["N", 0.66, 0.684, 0.656], ["N", 0.7744, 0.5461, 0.7144], ["Si", 0.2819, 0.8383, 0.6257], ["N", 0.4639, 0.7646, 0.2238], ["N", 0.9043, 0.7243, 0.3721], ["N", 0.635, 0.5945, 0.902], ["Si", 0.3209, 0.984, 0.5231], ["N", 0.3854, 0.5524, 0.6123], ["N", 0.0503, 0.3373, 0.4356], ["Si", 0.726, 0.593, 0.2693], ["Si", 0.9499, 0.602, 0.3934], ["N", 0.2731, 0.2594, 0.6032], ["N", 0.574, 0.2121, 0.7499], ["N", 0.437, 0.3671, 0.7614], ["Si", 0.9874, 0.4004, 0.6628], ["Si", 0.3725, 0.4772, 0.7699], ["Si", 0.5419, 0.0985, 0.6022], ["N", 0.6055, 0.7913, 0.3083], ["Si", 0.4976, 0.2615, 0.4737], ["N", 0.2629, 0.0122, 0.2384], ["Si", 0.3796, 0.7358, 0.7303], ["N", 0.845, 0.2524, 0.6504], ["Si", 0.7469, 0.0975, 0.2684], ["N", 0.9891, 0.6712, 0.7652], ["Si", 0.2404, 0.1272, 0.3501], ["Si", 0.9379, 0.556, 0.7143], ["N", 0.8469, 0.5796, 0.4458], ["N", 0.2333, 0.8285, 0.4901], ["N", 0.2243, 0.6924, 0.5863], ["N", 0.8465, 0.2676, 0.2845], ["N", 0.3398, 0.0453, 0.342], ["N", 0.8449, 0.5057, 0.8882], ["N", 0.559, 0.0209, 0.3842], ["Si", 0.4936, 0.8461, 0.2828], ["N", 0.5114, 0.4224, 0.6681], ["N", 0.1602, 0.3222, 0.5363], ["Si", 0.8963, 0.4225, 0.8522], ["N", 0.7963, 0.9955, 0.2421], ["Si", 0.7451, 0.0958, 0.6685], ["Si", 0.4857, 0.5746, 0.6649], ["N", 0.4241, 0.4945, 0.8335], ["N", 0.1038, 0.1668, 0.2263], ["Si", 0.6911, 0.5442, 0.6597], ["N", 0.0199, 0.731, 0.5627], ["N", 0.6357, 0.6536, 0.2281], ["N", 0.4748, 0.0587, 0.8342], ["N", 0.3363, 0.8136, 0.305], ["N", 0.6816, 0.1711, 0.5608], ["N", 0.8067, 0.9919, 0.6885], ["N", 0.9526, 0.106, 0.7886], ["Si", 0.1259, 0.6948, 0.8058], ["N", 0.1842, 0.1801, 0.4049], ["N", 0.3458, 0.2905, 0.3221], ["N", 0.9266, 0.8857, 0.6202], ["Si", 0.9141, 0.5738, 0.5929], ["N", 0.5698, 0.0498, 0.6636], ["N", 0.1094, 0.3175, 0.3333], ["N", 0.7295, 0.6328, 0.816], ["Si", 0.2688, 0.6092, 0.6287], ["N", 0.2386, 0.6524, 0.7697], ["N", 0.0839, 0.0176, 0.3163], ["N", 0.9916, 0.4325, 0.728], ["Si", 0.9813, 0.8296, 0.3199], ["Si", 0.8318, 0.6777, 0.763], ["N", 0.3283, 0.4758, 0.2527], ["N", 0.3716, 0.1634, 0.6817], ["Si", 0.6002, 0.9225, 0.8057], ["N", 0.5785, 0.7875, 0.8362], ["Si", 0.7935, 0.7144, 0.4224], ["N", 0.1493, 0.5733, 0.4911], ["Si", 0.004, 0.3817, 0.315], ["Si", 0.1427, 0.184, 0.7812], ["N", 0.1833, 0.019, 0.5479], ["N", 0.1914, 0.8448, 0.8379], ["Si", 0.8818, 0.2878, 0.4159], ["N", 0.6107, 0.6628, 0.4083], ["Si", 0.1637, 0.4247, 0.4842], ["Si", 0.5874, 0.6446, 0.8464], ["N", 0.741, 0.5067, 0.6059], ["N", 0.6049, 0.2717, 0.3306], ["N", 0.5284, 0.246, 0.599], ["Si", 0.1542, 0.0656, 0.2544], ["Si", 0.1744, 0.69, 0.3257], ["Si", 0.6577, 0.1341, 0.4981], ["N", 0.7826, 0.2579, 0.8274], ["N", 0.1405, 0.4333, 0.6365], ["N", 0.3233, 0.4641, 0.4543], ["N", 0.3431, 0.2452, 0.4943], ["N", 0.8755, 0.4527, 0.5452], ["N", 0.1909, 0.3634, 0.772], ["N", 0.5757, 0.031, 0.2829], ["N", 0.8541, 0.8235, 0.7309], ["N", 0.6326, 0.3823, 0.5089], ["Si", 0.4225, 0.3309, 0.8258], ["Si", 0.1158, 0.4698, 0.7741], ["Si", 0.5227, 0.9223, 0.4322], ["Si", 0.7989, 0.4439, 0.4875], ["N", 0.1032, 0.7865, 0.3046], ["N", 0.6663, 0.9896, 0.4728], ["N", 0.1095, 0.0721, 0.728], ["N", 0.1728, 0.8999, 0.6483], ["N", 0.8481, 0.7756, 0.2778], ["N", 0.3851, 0.5552, 0.3557], ["Si", 0.71, 0.5171, 0.8669], ["N", 0.852, 0.8764, 0.4457], ["Si", 0.8003, 0.9884, 0.4378], ["Si", 0.4306, 0.6068, 0.4191], ["N", 0.0584, 0.5113, 0.8296], ["Si", 0.291, 0.4146, 0.3131], ["N", 0.8993, 0.4167, 0.3637], ["Si", 0.226, 0.1939, 0.542], ["Si", 0.8256, 0.1203, 0.825], ["Si", 0.7322, 0.8266, 0.2592], ["Si", 0.0658, 0.8898, 0.5939], ["N", 0.9795, 0.5532, 0.6508], ["Si", 0.3262, 0.3124, 0.4386], ["Si", 0.0618, 0.2267, 0.3905], ["Si", 0.4864, 0.0381, 0.724], ["Si", 0.5174, 0.0918, 0.3375], ["Si", 0.1401, 0.6911, 0.5333], ["N", 0.1321, 0.6663, 0.3913], ["H", 0.1658, 0.2513, 0.2045], ["H", 0.9997, 0.136, 0.2286], ["H", 0.1736, 0.546, 0.2608], ["H", 0.3929, 0.7728, 0.2014], ["H", 0.9333, 0.0752, 0.8953], ["H", 0.5631, 0.5446, 0.9296], ["H", 0.4701, 0.0394, 0.8723], ["H", 0.8397, 0.1462, 0.9153]]}, "definitions": "The barrier for holes is the channel's valence edge less the insulator's, and that for electrons is the insulator's conduction edge less the channel's. By our own rule, the glass's valence edge passes over one filled level for every 20 anions, which in oxides usually puts it 0.2 to 0.7 eV under the highest, and with nitrogen can put it further. Its conduction edge passes over up to as many empty levels that are spread over fewer than ten atoms.", "run_times": ["r²SCAN and HSE06 on the channel in our DFT code, 2 runs (3 to 12 atoms): 8 to 30 s each on 16 vCPUs (AMD EPYC, Intel Xeon).", "melt, quench and vibrations of the glass with PET-MAD, 6 runs (133 atoms): 1,193 to 2,616 s each on 4 vCPUs (AMD EPYC, Intel Xeon).", "r²SCAN relaxation of the glass in our DFT code, 4 runs (133 atoms): 79 to 290 s each on 16 vCPUs (AMD EPYC, Intel Xeon).", "levels of the glass in our DFT code, once with HSE06 and twice with dielectric-dependent PBE0, 4 runs (133 atoms): 159 to 554 s each on 16 vCPUs (AMD EPYC).", "r²SCAN relaxation of the glass in our DFT code, with no result, 2 runs: 426 to 489 s each on 16 vCPUs (AMD EPYC, Intel Xeon).", "melt and quench of the film with PET-MAD, 16 runs (160 atoms): 2,621 to 3,256 s each on 4 vCPUs (AMD EPYC).", "relaxation of the sheet on the film with PET-MAD and D3, 16 runs (196 atoms): 374 to 828 s each on 4 vCPUs (AMD EPYC, Intel Xeon).", "r²SCAN+rVV10 relaxation of the stack in our DFT code, 16 runs (196 atoms): 67 to 146 s each on 16 vCPUs (AMD EPYC)."]}